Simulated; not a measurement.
{"formula": "Ca6GaN5", "space_group": "P6_3/mcm", "property": "point defect", "of": {"defect": "interstitial N"}, "method": {"name": "r²SCAN supercell at one k-point, searched from several starting structures in PBEsol, relaxed in VASP, given its energies by single points in our DFT code, corrected for its size, and set against HSE06's band edges", "program": "VASP 6.6.1 for the supercells' structures, with our DFT code for their energies, our DFT code for the band edges and the permittivity, and pydefect 0.10.1 for the correction", "known_error": "This sort of defect wasn't checked systematically, but donors' levels deeper than 0.1 eV were 0.4 eV from measured ones on average, and anion vacancies' 0.6 eV; formation energies were 0.5 eV off for Schottky and Frenkel pairs, nearly all in halides, and a like calculation of neutral oxygen vacancies was 0.8 eV off. All those tests but the oxygen vacancies' had VASP's energies for the supercells, and not our DFT code's. The cells weren't relaxed again in our DFT code, which would usually change the energies only slightly. A capture's relaxation and emission peak are more sensitive to that."}, "notes": ["Charges from +3 to −3 were calculated, in a supercell of 72 atoms whose images lie 10.9 Å apart. There, at one mean-value k-point, away from Γ, VASP relaxed 27 defect structures with PBEsol, and then, with r²SCAN, the best at each charge that the defect held. A relaxation stops, often at its first step in the second functional, once it is predicted to gain under 4 meV more in the first or 8 meV in the second, and that gain is counted. One that runs out of steps may have up to 50 meV left. The size correction (after Kumagai and Oba) uses a static permittivity of 13.4 to 14.7 by axis."], "caution": "Some of these results are doubtful; see the notes after them.", "structure": {"cell": {"a": 6.287, "c": 12.131}, "sites": [["Ca", "12k", 0.4099, 0, 0.1228], ["Ga", "2a", 0, 0, 0.25], ["N", "4d", "1/3", "2/3", 0], ["N", "6g", 0.7036, 0, 0.25]], "relaxed_in": "r²SCAN", "starting_structure": "a calculated one from the Materials Project"}, "values": {"host_band_gap_eV": 1.63, "stable_charges": [3, 2, 1, 0], "further_charges_may_be_stable": true, "transition_levels": [{"charges": "+3/+2", "above_valence_band_eV": 0.08, "below_conduction_band_eV": 1.55}, {"charges": "+2/+1", "above_valence_band_eV": 0.41, "below_conduction_band_eV": 1.22}, {"charges": "+1/0", "above_valence_band_eV": 1.52, "below_conduction_band_eV": 0.11}], "formation_energy_with_fermi_level_at_valence_band_top_eV": {"+3": -0.05, "+2": 0.03, "+1": 0.44, "0": 1.97, "-1": 3.81, "-2": 5.76, "-3": 7.43}, "formation_energy_with_fermi_level_in_mid_gap_eV": 1.26, "growth_for_these_energies": {"favours_the_defect": "most", "chemical_potentials_from_elements_at_0_K_eV": {"N": -1.03}, "in_equilibrium_with": ["N₂ gas at 1000 K and 1 bar"]}, "opposite_growth": {"chemical_potentials_from_elements_at_0_K_eV": {"N": -1.5}, "in_equilibrium_with": ["solid Ca₂N from the Materials Project", "solid Ca₅Ga₂N₄ from the Materials Project"], "adds_to_formation_energy_eV": 0.47}, "unpaired_electrons": {"+3": 0, "+2": 1, "+1": 2, "0": 1}, "capture_of_a_carrier": {"charge_before": 2, "captures": "electron", "zero_phonon_line_eV": 1.22, "relaxation_energy_eV": 0.48, "mean_phonon_energy_meV": 122, "huang_rhys_factor": null, "classical_barrier_to_nonradiative_capture_eV": 0.28, "emission_peak_if_radiative_eV": 0.74, "emission_width_at_300_K_eV": 0.58}}, "ground_state": {"method": "r²SCAN", "program": "our DFT code", "energy_above_hull_meV_per_atom": 0, "magnetic_order": "none"}, "notes_on_the_results": {"notes": ["Aligned by the mean electrostatic potential, HSE06's valence-band top lies 0.47 eV below r²SCAN's, and its conduction-band bottom 0.10 eV above r²SCAN's, whose gap is 1.06 eV with the supercell's settings. Unless it is said below, a deep level stays put while those edges move, so its depth changes by that edge's shift.", "The formation energies and levels are from single points in our DFT code with r²SCAN, at the same k-point, on the structures that VASP relaxed: the perfect cell's and the defect's at charges of +3, +2, +1, 0, −1, −2 and −3. The elements' energies are our DFT code's too, as the chemical potentials are. The structures, the spins, the orbitals that decide which states count and the relaxation that follows a capture are VASP's. So are r²SCAN's own gap and band edges above, and the energy by which the perfect crystal traps a carrier, which therefore compares only roughly with the energies here.", "No negative state was found to be stable in the gap (though the crossing (0/−1) lies only 0.21 eV inside the conduction band).", "At a charge of 0, with one unpaired electron and 81% of the atoms' spin on two N, it has 1 N at 1.33 Å. At a charge of +1, with two unpaired electrons and 80% of the atoms' spin on two N, it has 1 N at 1.27 Å. At a charge of +2, with one unpaired electron and 81% of the atoms' spin on two N, it has 1 N at 1.21 Å. At a charge of +3, it has 1 N at 1.18 Å.", "At a charge of −3 it or the atoms near it can rearrange, but the best such structure that was found misses being stable by 0.57 eV where it comes nearest: it has 1 Ga at 2.09 Å and 4 Ca at 2.46 to 2.60 Å.", "From its element at 0 K, whatever else that would form, it costs 1.03 eV less.", "At a charge of +2 the defect can capture an electron from the conduction-band bottom, which frees 1.22 eV. The atoms then move, and give 0.48 eV to phonons, so the emission peaks at 0.74 eV. Of that relaxation, 0.19 eV is the correction for the cell's size, mostly for the ions' polarisation beyond it. The motion and its forces are only those within the cell. By the forces that set off that motion, the phonons' mean energy is 122 meV, and so the Huang–Rhys factor is 4.0. That makes the band 0.57 eV wide at half its height in the cold, and 0.58 eV at 300 K. The two states' parabolas cross 0.28 eV up, which is the classical barrier to capture without light. Any error in HSE06's gap passes into these energies. Stiff modes rule the phonons' mean energy, and far softer ones may rule the atoms' motion, so that Huang–Rhys factor can't be trusted. In our tests in GaN, this method's emission peaks were 0.15 to 0.9 eV too low.", "That near the valence-band top, and at so high a charge, (+3/+2) may not lie in the gap at all, given the error of the correction for the cell's size. The search stops at a charge of +3, though the defect has more electrons to lose. So a level may be missing, and the formation energy too high where the Fermi level is low.", "N₂ is taken as no richer than at 1000 K and 1 bar, and all else is at 0 K. With the Fermi level less than 0.02 eV above the valence-band top its energy is below zero, so it would form until it had pushed the Fermi level back.", "The level (+3/+2) lies inside r²SCAN's own valence band, and would leave the gap if it moved with that edge to HSE06's. The level (+2/+1) lies inside r²SCAN's own valence band, and would leave the gap if it moved with that edge to HSE06's. By this method, the last hole at a charge of +3 and +2 is bound hardly more deeply, if at all, than one that traps itself in the perfect crystal, which gains 0.24 eV with its self-interaction avoided. So it may belong or pass to the host, and those charges may not be stable. Each charge's spin was chosen at a k-point that splits degenerate levels, and in PBEsol unless another came close there, so a higher one may be the true one. Only its likeliest places were calculated, so a lower one may have been missed. Only the nearest neighbours are listed, so longer bonds may be left out.", "The remaining notes are on the crystal's structure and ground state.", "At its size, the gap in r²SCAN is typically 20 to 40% too narrow, by our tests, and can be under half the real one."]}, "run_times": {"this_property": ["Our DFT code, r²SCAN single point (24 atoms, 32 k-points): 11 s on 4 vCPUs (AMD EPYC).", "Our DFT code, HSE06 single point with band energies (24 atoms, 75 k-points, bands at 1 k-point): 2.5 min on 16 vCPUs (AMD EPYC).", "Our DFT code, r²SCAN single point with band energies (24 atoms, 75 k-points, bands at 4 k-points): 15 s on 4 vCPUs (AMD EPYC).", "Our DFT code, r²SCAN DFPT Γ-point phonons, permittivity and Born charges with their ground state (24 atoms, 75 k-points, further k-points of its own for the field's response): 82 s on 16 vCPUs (AMD EPYC).", "pydefect, finite-size charge corrections, 33 runs: 2 to 3 s each on 4 vCPUs (AMD EPYC), summing to 73 s.", "Our DFT code, r²SCAN single point, 8 runs (1 k-point): from 25 s (73 atoms, charged cell) to 2.0 min (73 atoms, spin-polarised, charged cell) on 4 vCPUs (Intel Xeon), summing to 7.9 min.", "Its runs, timed or not, include those on the perfect crystal, and any on an element, but not those behind its hull of competing phases."]}}